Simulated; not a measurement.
{"formula": "NaV3(PO4)3", "space_group": "Ima2", "property": "orbital make-up of the electronic states", "method": {"name": "r²SCAN+U (U = 1 eV on V), with Löwdin's projections of the states", "program": "our DFT code", "known_error": "In our tests on eleven compounds of Cr to Ni, VASP's U, which acts on other orbitals than our DFT code's, gave the d states 1 to 9 points more of the valence edge, in one made the lowest empty state another band's, and moved the d states' centre up by up to 0.4 eV and the anion's p down by up to 0.6 in the five where those were compared, while another choice of orbitals often changes a share by 10 to 60% of itself."}, "notes": ["Our DFT code projects the states on free atoms' orbitals, made orthogonal by Löwdin's method, and our own script averages over energy, so counts and shares are approximate.", "A shell's centre is the mean energy of the middle 80% of its filled states, over all its element's atoms, and its marks are the means around their 10% and 90% points. Its count includes its share of the bonds, so a formally empty shell has one too.", "What a shell has below the lowest energy that is counted, as in the 2s bands of N, O and F, is left out, so its count can be short.", "Energies are from the valence-band top, and states are counted down to −12 eV. A shell may have gaps between its marks, so its centre is a mean and needn't be a level. Weight in a distant band can pull a mark far out, and the centre too.", "The U lowers the filled states of the shell that it acts on and raises the empty ones, so these figures depend on its size.", "The shares of the highest filled and the lowest empty state are means over any states that are degenerate with them. Those within 0.3 eV can differ, since a flatter band nearby can outweigh that state.", "The rest of the states lies in shells that aren't named, such as most elements' outer s, or in no orbital, as between the atoms. Most metals' empty p shells aren't projected on, so their neighbours' counts and shares take in part of that weight.", "The remaining notes are on the crystal's structure and ground state.", "In our tests on oxides, the gap in r²SCAN with a U missed measured ones by 0.5 eV on average, and was about as often too wide as too narrow.", "r²SCAN+U can choose the wrong magnetic order, or give one to a crystal that really has none.", "With a U, an order of the d orbitals can distort a crystal far more than it really does."], "caution": "The crystal's structure or ground state is in some doubt; see the notes after the results.", "values": {"filled_shells": {"V 3d": {"electrons_per_atom": 3.2, "centre_eV": -2.56, "lower_mark_eV": -7.5, "upper_mark_eV": -0.5}, "P 3p": {"electrons_per_atom": 1.0, "centre_eV": -7.96, "lower_mark_eV": -8.8, "upper_mark_eV": -5.2}, "O 2p": {"electrons_per_atom": 5.0, "centre_eV": -5.74, "lower_mark_eV": -9.0, "upper_mark_eV": -3.5}}, "shares_within_0.3_eV_of_the_valence_band_top_percent": {"V 3d": 90, "O 2p": 9, "P 3p": 1, "the rest": 1}, "shares_within_0.3_eV_of_the_conduction_band_bottom_percent": {"V 3d": 85, "O 2p": 13, "P 3p": 1, "the rest": 1}, "shares_of_the_highest_filled_state_percent": {"V 3d": 89, "O 2p": 9, "the rest": 1}, "shares_of_the_lowest_empty_state_percent": {"V 3d": 87, "O 2p": 10, "P 3p": 1, "the rest": 1}}, "structure": {"cell": {"a": 13.248, "b": 6.438, "c": 10.543}, "sites": [["Na", "4b", 0.25, 0.1025, 0], ["V", "4a", 0, 0, 0.4838], ["V", "8c", 0.1336, 0.7455, 0.7314], ["P", "4b", 0.25, 0.5814, 0.9818], ["P", "8c", 0.0726, 0.2473, 0.7342], ["O", "4b", 0.25, 0.7227, 0.8604], ["O", "4b", 0.25, 0.736, 0.0957], ["O", "8c", 0.0048, 0.7097, 0.8443], ["O", "8c", 0.0081, 0.707, 0.1251], ["O", "8c", 0.1353, 0.0586, 0.7644], ["O", "8c", 0.135, 0.0649, 0.1973], ["O", "8c", 0.1553, 0.0512, 0.4834]], "relaxed_in": "r²SCAN+U (U = 1 eV on V)", "starting_structure": "a measured one from the Crystallography Open Database"}, "ground_state": {"method": "r²SCAN+U", "program": "our DFT code", "energy_above_hull_meV_per_atom": 0, "magnetic_order": "antiferromagnetic"}, "notes_on_the_results": {"notes": ["The remaining notes are on the crystal's structure and ground state.", "The crystal's relaxation began in space group Imma with 38 atoms in the primitive cell, and didn't keep that symmetry.", "Against the structure on which the magnetic orders were first compared, the lowest one's relaxation shifts atoms by up to 0.18 Å.", "The electrons with a U may settle in several states, and this is the lowest that a search found in this cell."]}, "run_times": {"this_property": ["Our DFT code, r²SCAN+U single point with density of states (38 atoms, 7×7×7 k-mesh, 10×10×10 k-mesh for the density of states, spin-polarised): 20 min on 16 vCPUs (AMD EPYC)."]}}